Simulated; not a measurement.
{"reaction": "AsEt3 + NH3 → AsEt2(NH2) + C2H6", "what": "Exchange of Et in triethylarsine with NH3, in the gas", "ligands": {"Et": "ethyl", "NH2": "amido"}, "about": "Each species is calculated as one uncharged molecule in vacuum, in its lowest form found, whatever its form in a real solid, liquid or vapour. Molecules are chosen to fill series, and some have never been made.", "series": ["Exchange of Et in MEt3 with NH3, in the gas", "Exchange of X in AsX3 with NH3, in the gas", "Exchange of Et in AsEt3 with a co-reactant, in the gas"], "method": {"program": "The DFT code, in Gaussian basis sets, with all electrons and scalar relativity (X2C).", "structures": "Shapes, conformers and spins were searched with the learned potential OrbMol-v2. The lowest few of each spin were then relaxed in PBE0-D3(BJ), which also gave the harmonic vibrations. That used x2c-TZVPPall on C and H, and the energies' basis on other atoms.", "energies": "Single points on those structures, each with a search for lower electronic states, in x2c-TZVPPall (quadruple zeta from K on) with added diffuse functions, and with no counterpoise correction. Open shells are unrestricted, and so is a singlet where that lowers it. Each species has the spin that is lowest in ωB97M-V, which is the main method. ωB97M(2) is a double hybrid.", "CCSD(T)": "On restricted Hartree–Fock orbitals, in x2c-TZVPPall, plus MP2's change on going to x2c-QZVPPall with added diffuse functions. Hf to Hg instead have cc-pwCVTZ-PP and cc-pwCVQZ-PP, with core potentials. The valence is correlated, with any shells just under it, and the rest is frozen. It isn't extrapolated to a complete basis.", "thermal_terms": "An ideal gas at 1 bar, of rigid rotors with PBE0-D3(BJ)'s unscaled harmonic vibrations. The entropy of modes under about 100 cm⁻¹ is damped by Grimme's formula. Only one conformer counts, so entropies and free energies of floppy molecules are rough. All the methods share these terms, and the spin–orbit shift.", "charges_and_bond_orders": "Intrinsic charges and spin populations come from the DFT code's own form of intrinsic atomic orbitals, and bond orders are Wiberg–Mayer indices in similar orbitals.", "spin_orbit_coupling": "Only degenerate radicals' first-order lowering is counted, from their PBE0 orbitals, or for a free atom from the DFT code's built-in PBE atom."}, "check_against_measurements": "This reaction counts as unchecked, as the check had too few cases like it. On 30 measured exchange enthalpies (nearly all the mean, per ligand, of replacing all of a centre's halides, methyls or hydrides with HF or water), ωB97M-V is off by a mean of 5 kJ/mol (11%), and passes the marks that were set beforehand.", "check_of_the_search": "Of 139 random reactions that were searched again, with 2.5 times the effort and other random starts, 0 of 263 species and 2 of 32 saddles came out over 4 kJ/mol lower. The largest fall in a barrier was 41 kJ/mol (13%). The reaction enthalpies moved by a mean of 0.1 kJ/mol (0.04%). That leaves out 1 whose repeat hadn't ended.", "products_less_reactants": {"enthalpy_at_298_K_kJ_per_mol": {"ωB97M-V": -6.5, "PBE0-D3(BJ)": -3.8, "r²SCAN-D4": -7.5, "ωB97M(2)": -5.9, "CCSD(T)": -1.9}, "agreement": "The 5 values leave its sign open, as at least one is within 4 kJ/mol of zero. They span 6 kJ/mol, or 86% of ωB97M-V's.", "its_parts_kJ_per_mol": {"ωB97M-V electronic energy": -5.5, "spin–orbit shift": 0.0, "PBE0-D3(BJ) zero-point energy": 1.4, "heating to 298 K": -2.4}, "PBE0-D3(BJ)_entropy_at_298_K_J_per_mol_K": 12, "ωB97M-V_Gibbs_energy_at_1_bar_kJ_per_mol": {"298 K": -10, "500 K": -13, "700 K": -17}, "D3(BJ)_dispersion's_part_of_PBE0's_value_kJ_per_mol": 5.4}, "barrier": {"path": "One step, in the reactant's spin, in which one molecule of the co-reactant binds to the centre, and passes a hydrogen to the leaving ligand's donor atom. No other mechanism was searched, and one may be faster. Any complex of the two reactants isn't calculated here. Where a Lewis acid meets a base such as NH3 or H2O, the barrier from their complex can be higher by 100 kJ/mol or more.", "search": "It's the lowest found in 32 tries with the learned potential OrbMol-v2, refined in PBE0-D3(BJ). Only the potential's own saddle, which lies close by, was followed downhill to both sides.", "check_against_measurements": "This kind of step is unchecked, as the check had no such case. A check on 9 measured activation energies (of β-hydride elimination from alkyls of B, Al and Ga, and of the decay of SiH4, Si2H6 and GeH4) missed its marks, as only 5 gave a saddle in PBE0. With ωB97M-V added for such saddles, 9 of the same cases give one, and ωB97M-V is off by a mean of 10 kJ/mol (6.3%), and most on Si2H6, whose saddle lies under its products. Its changes between like molecules are 83% off, and too few are clear for a verdict.", "from_the_separate_reactants_to_the_saddle_without_tunnelling": {"enthalpy_at_298_K_kJ_per_mol": {"ωB97M-V": 259.1, "PBE0-D3(BJ)": 245.9, "r²SCAN-D4": 242.1, "ωB97M(2)": 265.4, "CCSD(T)": 266.6}, "agreement": "The 5 values agree on its sign. They span 25 kJ/mol, or 9% of ωB97M-V's.", "its_parts_kJ_per_mol": {"ωB97M-V electronic energy": 267.3, "spin–orbit shift": 0.0, "PBE0-D3(BJ) zero-point energy": -3.5, "heating to 298 K": -4.7}, "PBE0-D3(BJ)_entropy_at_298_K_J_per_mol_K": -151, "ωB97M-V_Gibbs_energy_at_1_bar_kJ_per_mol": {"298 K": 304, "500 K": 334, "700 K": 363}, "D3(BJ)_dispersion's_part_of_PBE0's_value_kJ_per_mol": -13.2}, "saddle_in_PBE0-D3(BJ)": {"imaginary_wavenumber_cm⁻¹": 453, "breaking": [{"bond": "N–H", "length_Å": 1.084, "order": 0.67}, {"bond": "As–C", "length_Å": 2.626, "order": 0.33}], "forming": [{"bond": "C–H", "length_Å": 1.774, "order": 0.17}, {"bond": "As–N", "length_Å": 2.045, "order": 0.58}], "moving_hydrogen's_intrinsic_charge_e": 0.32, "centre's_intrinsic_charge_e": 0.67, "atoms_Å": "As 0.000 0.000 0.000; C -2.535 -0.163 1.708; C -2.081 -1.343 0.873; H -3.574 -0.230 2.056; H -1.907 -0.042 2.596; H -2.458 0.787 1.159; H -2.793 -1.540 0.061; H -2.078 -2.246 1.503; C -1.246 -0.750 -2.587; C -1.181 0.343 -1.539; H -1.675 -1.664 -2.171; H -1.879 -0.449 -3.425; H -0.261 -0.981 -3.001; H -0.810 1.273 -1.979; H -2.167 0.531 -1.118; C 2.953 -0.002 -0.312; C 1.686 0.382 -1.054; H 2.937 0.363 0.719; H 3.087 -1.086 -0.270; H 3.850 0.406 -0.786; H 1.664 -0.060 -2.054; H 1.647 1.468 -1.191; N 0.359 -1.999 -0.235; H -0.615 -2.105 0.228; H 0.418 -2.334 -1.191; H 1.135 -2.355 0.312"}}, "rates": {"method": "Transition-state theory for this one path, with no tunnelling or recrossing, for a free precursor molecule in 100 Pa of the co-reactant. It's capped where the step or its reverse would outrun the collisions of hard spheres 5 Å across. Where the two bind by over about 90 kJ/mol, most of the precursor can be held as their complex, and reacts more slowly than this. It's the forward rate alone, in the high-pressure limit, so a small molecule at a reactor's pressure can be far slower, and a surface far faster. The rates aren't checked against measurements, and an error of 10 kJ/mol changes one 8-fold at 300 °C. The methods share their entropies, whose error can be tenfold too, and isn't in the spread.", "200 °C": {"log10_of_the_rate_per_s": {"ωB97M-V": -26.4, "PBE0-D3(BJ)": -25.0, "r²SCAN-D4": -24.5, "ωB97M(2)": -27.1, "CCSD(T)": -27.3}, "spread_across_methods_in_powers_of_ten": 2.7, "in_ωB97M-V": {"set_by": "the saddle", "ΔH_kJ_per_mol": 260, "log10_of_the_prefactor_of_exp(−ΔH/RT)_per_s": 2.3}}, "300 °C": {"log10_of_the_rate_per_s": {"ωB97M-V": -21.3, "PBE0-D3(BJ)": -20.1, "r²SCAN-D4": -19.8, "ωB97M(2)": -21.9, "CCSD(T)": -22.0}, "spread_across_methods_in_powers_of_ten": 2.2, "in_ωB97M-V": {"set_by": "the saddle", "ΔH_kJ_per_mol": 261, "log10_of_the_prefactor_of_exp(−ΔH/RT)_per_s": 2.5}}, "400 °C": {"log10_of_the_rate_per_s": {"ωB97M-V": -17.7, "PBE0-D3(BJ)": -16.7, "r²SCAN-D4": -16.4, "ωB97M(2)": -18.2, "CCSD(T)": -18.3}, "spread_across_methods_in_powers_of_ten": 1.9, "in_ωB97M-V": {"set_by": "the saddle", "ΔH_kJ_per_mol": 262, "log10_of_the_prefactor_of_exp(−ΔH/RT)_per_s": 2.6}}}, "species": [{"species": "AsEt3", "name": "triethylarsine", "formula": "C6H15As", "spin": "singlet", "starts_relaxed": {"by the learned potential": 32, "by DFT, until clearly higher": 3}, "in_PBE0-D3(BJ)": {"bonds_to_the_centre": [{"ligand": "Et", "count": 3, "distances_Å": {"As–C": 1.973}, "bond_order": 0.96, "relaxed_force_constant_N_per_m": 236, "ligand's_intrinsic_charge_e": -0.17}], "angles_degrees": {"C–As–C": [97]}, "centre's_charge_e": {"intrinsic": 0.51, "Bader": 0.85}, "dipole_moment_D": 1.09, "highest_filled_level_eV": -6.38, "orbital_gap_eV": 6.25, "zero_point_energy_kJ_per_mol": 517.4, "entropy_at_298_K_J_per_mol_K": 426, "strongest_harmonic_infrared_bands_[cm⁻¹,km/mol]": [[578, 29], [1494, 36], [3044, 169], [3109, 65], [3122, 105]], "atoms_Å": "As 0.000 0.000 0.000; C 1.709 -0.875 -2.191; C 1.211 -1.319 -0.828; H 0.887 -0.755 -2.900; H 2.402 -1.604 -2.619; H 2.231 0.082 -2.130; H 0.684 -2.275 -0.888; H 2.049 -1.449 -0.139; C 0.626 -1.063 2.639; C -0.471 -1.069 1.590; H 1.550 -1.504 2.259; H 0.334 -1.635 3.524; H 0.858 -0.046 2.964; H -1.389 -0.639 1.994; H -0.702 -2.086 1.262; C -2.827 0.333 -0.620; C -1.599 -0.439 -1.067; H -3.097 0.096 0.412; H -3.694 0.100 -1.243; H -2.659 1.411 -0.675; H -1.764 -1.519 -1.008; H -1.357 -0.202 -2.106"}}, {"species": "NH3", "name": "ammonia", "formula": "H3N", "smiles": "N", "spin": "singlet"}, {"species": "AsEt2(NH2)", "name": "aminodiethylarsine", "formula": "C4H12AsN", "spin": "singlet", "starts_relaxed": {"by the learned potential": 32, "by DFT, until clearly higher": 3}, "in_PBE0-D3(BJ)": {"bonds_to_the_centre": [{"ligand": "Et", "count": 2, "distances_Å": {"As–C": 1.964}, "bond_order": 0.94, "relaxed_force_constant_N_per_m": 242, "ligand's_intrinsic_charge_e": -0.17}, {"ligand": "NH2", "count": 1, "distances_Å": {"As–N": 1.857}, "bond_order": 0.93, "relaxed_force_constant_N_per_m": 275, "ligand's_intrinsic_charge_e": -0.31}], "angles_degrees": {"C–As–C": [96], "C–As–N": [96, 101]}, "centre's_charge_e": {"intrinsic": 0.67, "Bader": 1.08}, "dipole_moment_D": 1.5, "highest_filled_level_eV": -6.65, "orbital_gap_eV": 6.4, "zero_point_energy_kJ_per_mol": 413.3, "entropy_at_298_K_J_per_mol_K": 402, "strongest_harmonic_infrared_bands_[cm⁻¹,km/mol]": [[570, 139], [726, 24], [3042, 113], [3109, 52], [3117, 31]], "atoms_Å": "As 0.000 0.000 0.000; C 1.200 -2.213 1.431; C 0.778 -1.802 0.033; H 1.926 -1.506 1.837; H 1.658 -3.205 1.434; H 0.347 -2.239 2.112; H 0.021 -2.479 -0.371; H 1.627 -1.812 -0.656; C -0.554 1.520 -2.416; C -0.162 0.127 -1.963; H -1.516 1.819 -1.993; H 0.186 2.261 -2.104; H -0.638 1.581 -3.504; H 0.790 -0.183 -2.403; H -0.912 -0.610 -2.264; N 1.596 0.908 0.280; H 2.216 0.908 -0.520; H 1.435 1.864 0.563"}}, {"species": "C2H6", "name": "ethane", "formula": "C2H6", "smiles": "CC", "spin": "singlet"}], "run_times": ["search over shapes, conformers and spins, with the learned potential OrbMol-v2, 4 runs (4 to 22 atoms): 11 to 141 s each on 4 vCPUs (AMD EPYC, Intel Xeon).", "PBE0-D3(BJ) relaxations and vibrations, in the DFT code, 2 runs (18 to 22 atoms): 105 to 126 s each on 8 vCPUs (AMD EPYC).", "single points in four functionals, with PBE0's charges and bond orders, in the DFT code, 3 runs (18 to 26 atoms): 61 to 125 s each on 8 vCPUs (AMD EPYC).", "PBE0-D3(BJ) relaxations and vibrations, in the DFT code, 2 runs (4 to 8 atoms): 7 to 12 s each on 4 vCPUs (AMD EPYC).", "single points in four functionals, with PBE0's charges and bond orders, in the DFT code, 2 runs (4 to 8 atoms): 15 to 19 s each on 4 vCPUs (AMD EPYC).", "CCSD(T) in a triple-zeta basis, and MP2 in a quadruple-zeta one, in the DFT code (22 atoms): 159 s on 32 vCPUs (AMD EPYC).", "CCSD(T) in a triple-zeta basis, and MP2 in a quadruple-zeta one, in the DFT code, 2 runs (4 to 8 atoms): 3 to 8 s each on 4 vCPUs (AMD EPYC).", "CCSD(T) in a triple-zeta basis, and MP2 in a quadruple-zeta one, in the DFT code (18 atoms): 124 s on 16 vCPUs (AMD EPYC).", "search for the saddle point, with the learned potential OrbMol-v2 (26 atoms): 632 s on 4 vCPUs (AMD EPYC).", "PBE0-D3(BJ) saddle search and vibrations, in the DFT code (26 atoms): 104 s on 8 vCPUs (AMD EPYC).", "CCSD(T) in a triple-zeta basis, and MP2 in a quadruple-zeta one, in the DFT code (26 atoms): 24 s on one H100."]}